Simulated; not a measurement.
{"material": "amorphous SiO₂/largely crystalline HfO₂ with an oxide layer of 75% Sm and 25% Ti", "family": "dipole layers between amorphous silica and largely crystalline hafnia", "design": {"dopant": "Ti", "codopant": "Sm", "share": 75}, "added_cations_1e14_per_cm2": {"Sm": 5.44, "Ti": 1.81}, "method": "Learned potentials made this structure. NEP89 quenched the two films, and PET-MAD relaxed them, and then, with every mass set to 25 u, melted the middle of the stack at 5000 K, held it at 3200 K for 4.5 ps, cooled it to 1400 K in 9 ps and then to 100 K, and relaxed it. r²SCAN in our DFT code at 500 eV (PAW, Γ point, dipole correction) then relaxed it for up to 12 steps, towards 0.12 eV/Å. Atoms tagged 0 stayed where the potentials put them, and those tagged 2 moved as one body. The undoped stacks' and crystalline oxides' values were calculated beforehand in our DFT code, with the same PAW files. A threshold shift is the vacuum step of a blank, which is the same stack with a layer of HfO₂, less this stack's. The learned potential is poor for open 4f shells, so it melted Y in place of Sm, and only the DFT relaxation tells the two apart. There Sm is trivalent, with its 4f electrons held in the core, so their levels are left out of the gap.", "check_against_measurements": "This method missed its check: for six elements, differences between mean shifts were 0.32 V off, where 0.25 was allowed and predicting no change gives 0.44. That supports a large change's direction, and not its size. The other quantities are unchecked. No measured shift was compared for Sm. Measured with Ti alone, in other stacks: about +0.25 V for 1 nm of its oxide (Maeng et al., Applied Physics Letters 96, 082905, 2010).", "limits": "There is no silicon channel, gate metal or fixed charge, and the layer was put at the interface by hand. The potentials have no explicit long-range electrostatics. PET-MAD's energies favour large dipoles more than r²SCAN's do, so it probably exaggerates differences between layers. The slab's free faces can set its gap. The melt's height is fixed by an assumed volume for each oxide, which the added thickness mostly repeats.", "note": "This is one small glass. Its step scatters from glass to glass by 0.6 to 1.2 V, depending on the layer, so only the mean of many is a prediction. A state's shares are as our DFT code divides it among the atoms, and another division would give other shares.", "caution": "Some of these results are doubtful; see the notes after them.", "zero_of_the_shifts": "The blank only adds HfO₂ to HfO₂, which should shift nothing, yet its vacuum step lies 0.26 ± 0.05 V from that of the stack with no layer, for an unknown cause. So the zero of these shifts is unsure by about that much, and those from the blank were mostly more negative than the measured ones.", "threshold_shift_of_all_cells_V": {"mean": -0.375, "standard_error": 0.073, "cells": 128, "mean_from_the_stack_with_no_layer": -0.11}, "r2SCAN": {"vacuum_step_hafnia_less_silica_eV": -1.124, "slab_gap_eV": 3.109, "highest_filled_state_shares": {"Si": 0.0, "O": 0.94, "Hf": 0.06, "Ti": 0.0, "Sm": 0.0}, "lowest_empty_state_shares": {"Si": 0.01, "O": 0.21, "Hf": 0.0, "Ti": 0.75, "Sm": 0.03}, "threshold_shift_V": -0.355, "largest_force_left_eV_per_angstrom": 0.096, "dopants": {"Sm": {"effective_coordination_number": 5.05, "oxygen_bond_angstrom": 2.309, "share_of_its_oxygens_on_Si": 0.5, "share_of_its_oxygens_on_Hf": 0.61}, "Ti": {"effective_coordination_number": 3.92, "oxygen_bond_angstrom": 1.852, "share_of_its_oxygens_on_Si": 0.5, "share_of_its_oxygens_on_Hf": 0.25}}, "Si_O_Si_bridges": 39, "oxygens_on_one_Si": 18, "O_O_bonds": 0}, "structure_from_the_learned_potentials": {"cell_angstrom": [10.5, 10.5, 29.0], "elements": "Si O Si O O O O O O Si O O Si O O O Si O O O Si O O O Si O O O O O Si O Si Si Si Si Si Si O O O O O Si Si O O O Si O O Si O Si Si O O Si O Si O O O O Si O O O O O Si O O Hf O O O O O O O O Hf Hf O Hf O O Hf O O O O O O O O O Hf Hf Hf Hf Hf Hf Hf O Hf O O O O O Hf Hf Hf Hf O O O Hf O O O Hf O O O Hf O O O O O Hf Hf O O O O Hf O Hf O O O O O Ti O O Sm O O Sm Sm O Ti Sm O O Sm O Sm O O", "tags": "001010011000010001111111000001010000111000110110110101100110010001101110211221221112112121212112221212111221111211212211222211222212122112121221111111111111111111111", "positions_angstrom": [[4.132, 8.754, 5.771], [2.688, 8.373, 5.069], [7.808, 10.326, 12.759], [7.721, 10.191, 6.132], [10.077, 7.724, 10.664], [3.812, 10.216, 6.379], [1.936, 1.716, 5.89], [4.988, 2.214, 10.27], [2.041, 8.352, 14.464], [5.612, 3.394, 6.483], [0.353, 2.418, 7.979], [10.269, 0.332, 6.486], [8.254, 7.881, 8.307], [9.277, 2.761, 10.174], [8.756, 3.938, 7.742], [3.432, 5.638, 8.19], [9.342, 2.672, 8.573], [3.234, 3.524, 9.479], [8.414, 10.176, 14.231], [6.888, 1.22, 16.425], [2.341, 9.041, 13.089], [5.308, 5.135, 10.185], [6.916, 8.992, 16.513], [1.453, 6.364, 9.864], [0.407, 1.832, 6.441], [3.043, 1.366, 8.159], [9.001, 9.326, 8.289], [4.945, 4.82, 6.06], [0.233, 7.231, 5.391], [8.298, 9.168, 11.752], [9.237, 6.753, 5.829], [3.734, 7.434, 9.812], [8.638, 3.799, 6.115], [2.546, 6.866, 8.814], [3.883, 5.871, 6.634], [1.753, 7.31, 5.917], [0.927, 7.082, 11.213], [5.97, 10.353, 16.43], [2.191, 0.176, 13.465], [9.83, 2.774, 5.614], [2.514, 5.866, 5.739], [5.71, 3.415, 8.087], [2.245, 8.112, 17.007], [1.917, 6.536, 17.368], [7.04, 8.724, 5.913], [5.494, 10.378, 18.044], [7.987, 1.302, 12.08], [8.46, 1.379, 8.095], [4.886, 3.738, 9.486], [0.715, 5.962, 12.384], [4.424, 7.41, 6.659], [8.564, 7.704, 11.165], [5.634, 8.903, 5.109], [4.508, 6.428, 10.877], [9.196, 2.367, 11.763], [9.16, 6.843, 7.452], [8.917, 5.226, 5.402], [3.358, 1.895, 9.643], [5.57, 7.44, 11.603], [3.354, 1.25, 6.591], [6.888, 8.104, 7.435], [7.775, 7.416, 9.774], [7.098, 3.296, 5.818], [4.581, 2.198, 6.079], [8.854, 0.055, 7.245], [0.88, 4.056, 14.066], [6.156, 10.032, 12.676], [1.863, 7.658, 7.536], [2.82, 0.922, 10.76], [3.465, 5.732, 11.92], [5.457, 8.493, 12.846], [8.114, 7.74, 5.166], [9.152, 1.612, 23.876], [6.787, 1.778, 18.578], [5.736, 6.948, 18.443], [6.343, 1.61, 23.927], [9.153, 5.114, 23.874], [8.008, 8.608, 20.267], [1.413, 3.361, 22.115], [3.908, 8.61, 23.877], [8.246, 6.841, 18.12], [0.028, 5.035, 19.962], [1.402, 8.907, 18.713], [10.447, 10.359, 23.503], [8.063, 3.414, 18.258], [4.041, 3.402, 19.807], [3.903, 1.617, 23.872], [6.217, 5.292, 16.487], [7.78, 1.611, 22.404], [9.895, 2.138, 15.187], [3.944, 6.86, 21.918], [2.794, 10.436, 18.215], [9.159, 8.612, 23.877], [3.953, 9.149, 12.727], [3.359, 6.108, 18.006], [3.9, 5.114, 23.878], [6.342, 5.11, 23.928], [3.938, 3.368, 21.918], [6.792, 5.132, 18.534], [5.197, 6.861, 23.503], [6.809, 8.61, 18.695], [2.532, 5.112, 22.402], [9.537, 3.376, 19.752], [9.542, 6.722, 19.794], [4.217, 6.723, 19.848], [6.663, 3.361, 22.114], [10.45, 6.861, 23.499], [2.768, 1.63, 20.205], [5.497, 3.403, 18.168], [8.042, 1.67, 20.252], [5.32, 1.604, 19.971], [9.189, 3.36, 21.92], [1.109, 1.988, 14.02], [1.553, 1.73, 18.271], [7.78, 5.111, 22.403], [4.149, 10.434, 19.801], [9.192, 10.36, 21.919], [1.094, 5.112, 23.925], [2.932, 2.795, 13.1], [9.406, 10.468, 19.839], [1.093, 1.61, 23.931], [6.349, 8.612, 23.929], [6.666, 10.36, 22.111], [5.192, 3.361, 23.501], [3.668, 4.942, 14.559], [5.266, 8.743, 20.028], [6.668, 6.862, 22.117], [5.2, 10.359, 23.502], [1.416, 10.362, 22.115], [3.943, 10.358, 21.92], [0.139, 1.578, 19.908], [9.193, 6.862, 21.917], [2.96, 3.151, 18.075], [2.535, 8.612, 22.403], [2.529, 1.612, 22.404], [1.8, 1.433, 16.006], [2.92, 5.104, 20.343], [1.419, 6.863, 22.109], [10.446, 8.702, 20.051], [10.443, 3.36, 23.503], [8.04, 5.181, 20.224], [7.785, 8.611, 22.404], [1.1, 8.61, 23.926], [2.766, 8.572, 20.17], [8.451, 6.559, 12.314], [5.384, 5.054, 20.022], [5.946, 7.753, 14.148], [9.556, 5.332, 13.129], [9.039, 5.64, 14.868], [0.715, 6.945, 18.411], [8.976, 0.47, 16.154], [8.882, 3.786, 12.517], [0.177, 10.378, 17.904], [7.235, 6.899, 15.587], [10.275, 4.148, 16.074], [8.072, 0.002, 18.345], [2.619, 4.661, 13.239], [2.731, 9.943, 15.842], [1.562, 5.373, 16.364], [1.717, 8.382, 11.771], [4.114, 1.013, 12.394], [4.774, 10.387, 15.392], [4.089, 4.489, 16.617], [0.117, 3.09, 17.927], [0.055, 1.753, 12.347]]}, "structure_after_r2SCAN": {"cell_angstrom": [10.5, 10.5, 29.0], "elements": "Si O Si O O O O O O Si O O Si O O O Si O O O Si O O O Si O O O O O Si O Si Si Si Si Si Si O O O O O Si Si O O O Si O O Si O Si Si O O Si O Si O O O O Si O O O O O Si O O Hf O O O O O O O O Hf Hf O Hf O O Hf O O O O O O O O O Hf Hf Hf Hf Hf Hf Hf O Hf O O O O O Hf Hf Hf Hf O O O Hf O O O Hf O O O Hf O O O O O Hf Hf O O O O Hf O Hf O O O O O Ti O O Sm O O Sm Sm O Ti Sm O O Sm O Sm O O", "tags": "001010011000010001111111000001010000111000110110110101100110010001101110211221221112112121212112221212111221111211212211222211222212122112121221111111111111111111111", "positions_angstrom": [[4.132, 8.754, 5.771], [2.688, 8.373, 5.069], [7.74, 10.389, 12.662], [7.721, 10.191, 6.132], [10.048, 7.807, 10.598], [3.812, 10.216, 6.379], [1.936, 1.716, 5.89], [4.971, 2.282, 10.274], [1.8, 8.596, 14.394], [5.612, 3.394, 6.483], [0.353, 2.418, 7.979], [10.269, 0.332, 6.486], [8.254, 7.881, 8.307], [9.244, 2.81, 10.162], [8.756, 3.938, 7.742], [3.432, 5.638, 8.19], [9.342, 2.672, 8.573], [3.225, 3.56, 9.429], [8.343, 10.181, 14.125], [6.858, 1.532, 16.391], [2.21, 9.251, 13.027], [5.305, 5.184, 10.169], [6.83, 9.337, 16.438], [1.44, 6.418, 9.867], [0.407, 1.832, 6.441], [3.043, 1.366, 8.159], [9.001, 9.326, 8.289], [4.945, 4.82, 6.06], [0.233, 7.231, 5.391], [8.261, 9.289, 11.611], [9.237, 6.753, 5.829], [3.741, 7.488, 9.753], [8.638, 3.799, 6.115], [2.546, 6.866, 8.814], [3.883, 5.871, 6.634], [1.753, 7.31, 5.917], [0.907, 7.215, 11.17], [5.895, 10.704, 16.349], [2.107, 0.388, 13.416], [9.83, 2.774, 5.614], [2.514, 5.866, 5.739], [5.71, 3.415, 8.087], [2.062, 8.339, 16.961], [1.743, 6.767, 17.341], [7.04, 8.724, 5.913], [5.338, 10.685, 17.924], [7.884, 1.402, 12.05], [8.46, 1.379, 8.095], [4.874, 3.784, 9.466], [0.704, 6.119, 12.364], [4.424, 7.41, 6.659], [8.542, 7.79, 11.123], [5.634, 8.903, 5.109], [4.492, 6.488, 10.832], [9.106, 2.462, 11.751], [9.16, 6.843, 7.452], [8.917, 5.226, 5.402], [3.346, 1.937, 9.634], [5.493, 7.526, 11.603], [3.354, 1.25, 6.591], [6.888, 8.104, 7.435], [7.748, 7.414, 9.761], [7.098, 3.296, 5.818], [4.581, 2.198, 6.079], [8.854, 0.055, 7.245], [0.671, 4.243, 13.978], [6.098, 10.083, 12.59], [1.863, 7.658, 7.536], [2.784, 1.039, 10.795], [3.4, 5.805, 11.808], [5.32, 8.606, 12.813], [8.114, 7.74, 5.166], [9.032, 1.894, 23.844], [6.705, 2.077, 18.529], [5.594, 7.237, 18.38], [6.223, 1.891, 23.895], [9.033, 5.396, 23.842], [7.889, 8.863, 20.223], [1.293, 3.642, 22.083], [3.788, 8.892, 23.846], [8.117, 7.15, 18.064], [-0.099, 5.323, 19.983], [1.29, 9.138, 18.7], [10.327, 10.641, 23.471], [7.994, 3.725, 18.189], [3.951, 3.688, 19.779], [3.783, 1.899, 23.84], [6.129, 5.534, 16.444], [7.661, 1.893, 22.372], [9.767, 2.276, 15.114], [3.824, 7.142, 21.886], [2.667, 10.675, 18.214], [9.039, 8.894, 23.845], [3.84, 9.305, 12.736], [3.197, 6.378, 17.984], [3.78, 5.396, 23.846], [6.222, 5.392, 23.896], [3.818, 3.649, 21.886], [6.669, 5.423, 18.492], [5.077, 7.143, 23.471], [6.695, 8.895, 18.638], [2.412, 5.394, 22.37], [9.43, 3.655, 19.75], [9.404, 7.007, 19.777], [4.086, 6.999, 19.806], [6.543, 3.643, 22.082], [10.33, 7.143, 23.467], [2.664, 1.906, 20.186], [5.415, 3.688, 18.165], [7.936, 1.974, 20.205], [5.228, 1.861, 19.917], [9.069, 3.642, 21.888], [1.02, 2.19, 13.983], [1.46, 1.968, 18.349], [7.66, 5.393, 22.371], [4.053, 10.714, 19.766], [9.072, 10.641, 21.887], [0.974, 5.393, 23.893], [2.83, 3.03, 13.162], [9.301, 10.731, 19.823], [0.973, 1.892, 23.899], [6.23, 8.894, 23.897], [6.547, 10.642, 22.079], [5.073, 3.643, 23.469], [3.388, 5.354, 14.464], [5.18, 9.058, 19.973], [6.548, 7.144, 22.085], [5.08, 10.641, 23.47], [1.296, 10.643, 22.083], [3.823, 10.64, 21.888], [0.037, 1.828, 19.963], [9.073, 7.144, 21.885], [2.864, 3.382, 18.067], [2.416, 8.894, 22.371], [2.409, 1.893, 22.372], [1.674, 1.686, 15.962], [2.809, 5.375, 20.304], [1.299, 7.145, 22.077], [10.346, 8.96, 20.05], [10.323, 3.642, 23.472], [7.913, 5.473, 20.182], [7.665, 8.893, 22.372], [0.98, 8.891, 23.894], [2.665, 8.822, 20.139], [8.443, 6.7, 12.31], [5.27, 5.351, 19.986], [5.701, 7.914, 14.171], [9.532, 5.418, 13.104], [8.947, 5.8, 14.78], [0.534, 7.196, 18.367], [8.938, 0.524, 16.111], [8.783, 3.9, 12.464], [0.069, 10.633, 17.948], [7.214, 7.165, 15.526], [10.061, 4.286, 16.098], [7.936, 0.251, 18.35], [2.431, 4.893, 13.143], [2.686, 10.188, 15.793], [1.407, 5.584, 16.354], [1.674, 8.54, 11.69], [4.151, 1.23, 12.47], [4.763, 10.82, 15.232], [3.939, 4.744, 16.521], [0.049, 3.324, 18.006], [-0.039, 1.852, 12.338]]}, "notes_on_the_results": {"known_limit": "Where our DFT code holds a lanthanide's 4f shell in the core, it uses pslibrary's PAW files with an added f projector. That projector was set by agreement with VASP, so a repeat in VASP isn't wholly independent. "}, "run_times": ["melt and quench of 2 cells with the learned potential PET-MAD, 64 runs (165 atoms): 2,816 to 5,030 s each on 4 vCPUs (AMD EPYC, Intel Xeon).", "r²SCAN relaxation in our DFT code, 128 runs (165 atoms): 167 to 1,316 s each on 16 vCPUs (AMD EPYC, Intel Xeon).", "HSE06 single point in our DFT code, 4 runs (165 atoms): 504 to 948 s each on 16 vCPUs (AMD EPYC, Intel Xeon)."]}